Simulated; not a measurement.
{"formula": "Nb2O5", "space_group": "C2/m", "property": "core-level shift in X-ray photoemission", "of": {"line": "Nb 3d", "reference": "niobium, in space group 229"}, "method": {"name": "r²SCAN without spin–orbit coupling, with a core electron taken out of one atom in a supercell of 63 atoms, and the valence electrons relaxed (ΔSCF). Our own script subtracts the reference crystal's result", "program": "VASP 6.6.1, with our DFT code and pydefect 0.10.1 for a charged supercell's images", "known_error": "In our tests on 16 lines of oxides with a gap, 11 shifts were 0.4 to 1.5 eV above the measured ones, by 1.1 on average, and the others, which were Ti's and those of the narrow-gap Bi₂O₂Se, were up to 0.8 below them."}, "notes": ["The hole leaves the supercell charged. The screening part includes a correction of +0.46 eV for its periodic images, with the electrons' permittivity of 4.6 to 4.9 that our DFT code gives in r²SCAN.", "Counted from the valence band's top, as the known error's measurements of such crystals are too, a shift tells as much of that top as of the atom's charge. Counted from the Fermi level, as most spectra are, the line would lie higher by up to that top's real distance from the conduction band. The top is r²SCAN's, whose error differs between kinds of state, so a small shift between two crystals with unlike tops may be the functional's.", "A positive shift is a higher binding energy than the reference's. The initial-state part is from the level's depth in the ground state, and the screening part is positive where the hole is screened less well than in the reference. Satellites, vibrations and surfaces are left out.", "The level's depth is from the crystal's own cell, and the screening part from two runs of the supercell with the same settings, with the hole and without. There the hole's atom is a species of its own, and the others may have softer PAW files.", "The reference was calculated at its measured structure.", "The remaining notes are on the crystal's structure and ground state.", "The gap in r²SCAN is typically 20 to 30% too narrow, by our tests."], "caution": "The crystal's structure or ground state is in some doubt; see the notes after the results.", "structure": {"cell": {"a": 12.895, "b": 3.824, "c": 3.983, "beta": 90.7}, "sites": [["Nb", "4i", 0.1464, 0, 0.0665], ["O", "2a", 0, 0, 0], ["O", "4i", 0.1488, 0, 0.5121], ["O", "4i", 0.3152, 0, 0.996]], "relaxed_in": "r²SCAN", "starting_structure": "a calculated one from the Materials Project"}, "values": {"binding_energy_from_the_valence_band_top_eV": 204.97, "binding_energy_shift_eV": 2.67, "initial_state_part_eV": 0.77, "screening_part_eV": 1.89, "counted_from": "the valence band's top", "reference_counted_from": "the Fermi level"}, "ground_state": {"method": "r²SCAN", "program": "our DFT code", "energy_above_hull_meV_per_atom": 8, "magnetic_order": "none"}, "notes_on_the_results": {"notes": ["The remaining notes are on the crystal's structure and ground state.", "The crystal lies 8 meV per atom above another structure of this formula, a measured one (COD 1528678) in space group C2/c."]}, "run_times": {"this_property": ["Our DFT code, r²SCAN DFPT permittivity and Born charges with their ground state (7 atoms, 192 k-points): 26 s on 16 vCPUs (AMD EPYC).", "pydefect, image-charge correction: 2 s on 4 vCPUs (Intel Xeon).", "Its runs, timed or not, include those on its reference."]}}